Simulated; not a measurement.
{"material": "Fm-3m TiC(100) on Fm-3m TaC(100)", "family": "joints between two conductors", "design": {"substrate": "TaC", "film": "TiC", "fit": 1}, "method": "One abrupt interface between two stoichiometric slabs in vacuum, at 0 K, with the film strained to the substrate. Indices are on the axes of each space group's standard setting. Each crystal was relaxed beforehand in r²SCAN+rVV10 in VASP. The learned potential PET-MAD ranked its faces and endings, and with D3 chose the arrangement, and but for magnetic metals and some other magnets set the film's thinning and inner displacements and each slab's far face, which DFT holds as they are. r²SCAN+rVV10 in our DFT code (PAW, 480 eV, dipole correction) relaxed up to 6 Å on each side of the interface, and the same atoms of each slab alone, for up to three pairs of endings. The values are those of the pair with the highest work of separation less the cost of its two cuts, which is the potential's less what the bare slabs gain in DFT.", "check_against_measurements": {"summary": "The works were compared with published values for 30 pairs. The 6 pairs of solid elements, whose values rest on estimated surface energies, were 0.27 J/m² off (root mean square), but the 24 of a metal on a carbide, nitride or boride, mostly measured as liquid drops and then raised by 28% (the median by which the solid metals' calculated surface energies exceed their liquids' measured surface tensions), were 1.3 J/m² too high on average, and their differences hardly beat predicting none (1.15 against 1.26 J/m²). The work functions of 41 faces, nearly all of elements, were 0.31 eV off, and 0.11 eV too low on average. Works between other compounds, and the distance, are unchecked. About a fifth of the library was added after this comparison: most of its magnets, ordered alloys and semimetals, every crystal of over 24 atoms, and those with Pr, Nd or a noble gas.", "properties": {"work of separation": {"bar": "missed, with an error in a change of 1.18 J/m², against a bar of 0.45 and 1.44 for predicting no change", "least_change_taken_as_resolved": "1.45 J/m²"}, "contact potential": {"bar": "missed, with an error in a change of 0.41 eV, against a bar of 0.30 and 0.82 for predicting no change", "least_change_taken_as_resolved": "0.45 eV"}}}, "warnings": ["Nothing tests how far the two crystals would react in time, or whether this interface could be grown. Other faces, endings or oxygen contents can give very different values."], "substrate": {"formula": "TaC", "space_group": "Fm-3m", "lattice_lengths_A": [4.455, 4.455, 4.455], "face": "(100)", "cells_in_the_ending": 1, "outer_planes_before_relaxing": "TaC, TaC at 2.2 Å", "on_the_relaxed_bare_face": "each element's outermost atom lies at a depth of 0.0 Å for C and 0.2 Å for Ta", "bare_work_function_eV": 3.63}, "film": {"formula": "TiC", "space_group": "Fm-3m", "lattice_lengths_A": [4.326, 4.326, 4.326], "face": "(100)", "cells_in_the_ending": 1, "outer_planes_before_relaxing": "TiC, TiC at 2.2 Å", "on_the_relaxed_bare_face": "each element's outermost atom lies at a depth of 0.0 Å for C and 0.1 Å for Ti", "note": "The lattice lengths are the unstrained crystal's, and the bare levels the strained film's.", "bare_work_function_eV": 4.6}, "fit": "1 cell of TiC(100) on 1 of TaC(100), with [01-1] along [011], in 9.9 Å² and 24 atoms; the film is strained by +3.0% and +3.0% in the plane and −1.2% along its normal", "values": {"work_of_separation_J_per_m2": 4.51, "shortest_distance_across_A": 2.15, "contact_potential_eV": 0.97}, "standard_errors": {}, "definitions": {"work_of_separation_J_per_m2": "The energy to part the interface into two relaxed slabs, with the film still strained.", "shortest_distance_across_A": "The shortest distance between an atom of the substrate and one of the film.", "contact_potential_eV": "The film's work function less the substrate's, on the bare faces that join."}, "search": ["the learned potential PET-MAD, with D3's dispersion, relaxed 32 placings, and has a work of separation of 4.72 J/m² for this one", "TaC ends, before relaxing and in one cell of its face, in TaC, TaC at 2.2 Å", "TiC ends, before relaxing and in one cell of its face, in TiC, TiC at 2.2 Å"], "other_endings": [], "bonding": "shortest distance across 2.15 Å (C–Ta, the film's atom first); contacts within 1.17 times their covalent radii and 0.7 Å of both atoms' shortest: C–Ta 10.1 per nm² at 2.15 Å, Ti–C 10.1 per nm² at 2.21 Å", "structure": {"cell_A": [[3.15, 0.0, 0.0], [0.0, 3.15, 0.0], [0.0, 0.0, 38.4]], "symbols": "Ta C Ta C Ta C Ta C Ta C Ta C Ti C Ti C Ti C Ti C Ti C Ti C", "substrate_atoms": 12, "positions_from_the_learned_potential_A": [[1.58, 1.58, 7.39], [0.0, 0.0, 7.17], [0.0, 3.15, 9.53], [1.58, 1.58, 9.45], [1.58, 1.58, 11.7], [3.15, -0.0, 11.7], [0.0, 3.15, 13.92], [1.57, 1.57, 13.92], [1.58, 1.57, 16.14], [0.0, 3.15, 16.15], [0.0, 3.14, 18.41], [1.58, 1.57, 18.37], [0.0, 3.14, 31.14], [1.58, 1.56, 31.23], [1.58, 1.57, 29.08], [0.0, 3.14, 29.09], [0.0, 3.14, 26.96], [1.58, 1.56, 26.96], [1.58, 1.57, 24.82], [0.0, 3.14, 24.82], [0.0, 3.15, 22.69], [1.58, 1.57, 22.69], [1.58, 1.57, 20.58], [0.0, 3.14, 20.55]], "relaxed_positions_A": [[1.58, 1.58, 7.39], [0.0, 0.0, 7.17], [0.0, 3.15, 9.53], [1.58, 1.58, 9.45], [1.58, 1.58, 11.7], [3.15, 0.0, 11.7], [0.0, 3.15, 13.94], [1.58, 1.57, 13.91], [1.58, 1.57, 16.14], [0.0, 3.15, 16.16], [0.0, 3.15, 18.41], [1.58, 1.57, 18.4], [0.0, 3.15, 31.15], [1.58, 1.57, 31.24], [1.58, 1.57, 29.09], [-0.0, 3.15, 29.1], [0.0, 3.15, 26.97], [1.58, 1.57, 26.98], [1.58, 1.57, 24.84], [0.0, 3.15, 24.83], [0.0, 3.15, 22.72], [1.58, 1.57, 22.7], [1.58, 1.57, 20.61], [0.0, 3.15, 20.56]], "largest_force_eV_per_A": 0.041}, "run_times": ["structure search with the learned potential PET-MAD and D3 (24 atoms): 56 s on 16 vCPUs (AMD EPYC).", "r²SCAN+rVV10 relaxation of a slab in our DFT code, 3 runs (12 to 24 atoms): 12 to 76 s each on 16 vCPUs (AMD EPYC).", "r²SCAN+rVV10 single point of a slab in our DFT code, 3 runs (12 to 24 atoms): 7 to 32 s each on 16 vCPUs (AMD EPYC)."]}